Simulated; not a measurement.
{"formula": "Ti2Nb3Mo2", "space_group": "C2/m", "property": "optical response and colour of a metal", "method": {"name": "r²SCAN", "program": "dft", "known_error": "In our tests on 21 metals, its reflectance near 633 nm missed the measured one by 4 percentage points in the median, but by 19 to 28 in copper, TiN and AuAl₂, and in an earlier test by 38 in VN."}, "notes": ["The spectrum is that of independent particles, without local fields or spin–orbit coupling. The free electrons' damping isn't calculated, but taken as 0.1 eV. The transitions between bands are smeared by 0.1 eV, and their lifetimes, which would smooth peaks and dips, are left out.", "A reflectance is a flat surface's at normal incidence, and the colour is that of its mirror reflection in daylight. They and ε are means over polarisations. The film is free-standing and has that mean ε, and the sunlight is AM1.5G. The sphere is far smaller than the wavelength, and a value for a range is a mean over photon energy.", "The lowest plasmon is taken as the first energy at which ε₁ rises through zero with an ε₂ under 2, or under 5 if that zero is sharp. The strongest peak of energy loss can lie far higher. Over 8 eV ε₁ often grazes zero, so the plasmon can be many eV wide, and another zero could have counted. Its energy hasn't been tested against measurement."], "structure": {"cell": {"a": 10.118, "b": 3.237, "c": 7.352, "beta": 100.44}, "sites": [["Ti", "4i", 0.4194, 0, 0.2908], ["Nb", "2a", 0, 0, 0], ["Nb", "4i", 0.1472, 0, 0.4146], ["Mo", "4i", 0.286, 0, 0.8663]], "relaxed_in": "r²SCAN", "starting_structure": "a calculated one from the Alexandria database"}, "values": {"unscreened_plasma_energy_of_free_electrons_eV": 4.76, "least_unscreened_plasma_energy_over_polarisations_eV": 3.85, "polarisation_of_plasmon_and_onset": "in the direction in which the crystal conducts best", "lowest_plasmon_eV": 10.6, "interband_onset_eV": null, "reflectance_percent": {"450 nm": 56, "550 nm": 58, "633 nm": 60, "650 nm": 61}, "permittivity_at_633_nm": {"ε1": -4.4, "ε2": 25}, "interband_ε2": {"0.5 eV": 149, "0.75 eV": 79, "1 eV": 52, "1.25 eV": 38, "1.5 eV": 28, "2 eV": 24, "3 eV": 19, "5 eV": 16}, "plasmonic_quality_−ε1/ε2_at_633_nm": 0.18, "colour_CIELAB": {"L*": 81, "a*": 1, "b*": 2, "C*": 2}, "sunlight_absorbed_by_an_opaque_piece_percent": 33, "daylight_through_a_10_nm_film_percent": 18, "width_of_hyperbolic_range_eV": 0.0, "absorption_of_a_small_sphere_in_water_um2_per_um3": {"400 to 700 nm": 12, "700 to 1350 nm": 3.7}, "mean_interband_ε2_from_800_to_2500_nm": 61}, "ground_state": {"method": "r²SCAN", "program": "dft", "energy_above_hull_meV_per_atom": 46, "magnetic_order": "none"}, "notes_on_the_results": {"notes": ["The free electrons' plasma energy is 4.76 eV (5.7 along b, 4.6 at 3° from c and 3.9 nearly perpendicular to the bc plane). The plasmon is given for light polarised in the direction in which the crystal conducts best. That polarisation's ε₁ first rises through zero at 3.57 eV, but with an ε₂ of 18 that is too damped to count as a plasmon. The lowest zero that is sharp, or has little loss, is the plasmon at 10.60 eV.", "For light polarised in the direction in which the crystal conducts best, the ε₂ of the transitions between bands is already over 1 at 0.3 eV, the lowest energy that is looked at, so no onset is given. A clear window, in which it stays under 1 just above the plasmon, is looked for only where the plasmon lies under 5 eV.", "At 633 nm, depending on the polarisation, the reflectance runs from 59 to 61%, a contrast of 2 points.", "The absorption of a small sphere of it in water has no strong, clear peak between 0.5 and 5 eV, but rises to 29 μm² per μm³ by 5 eV. The sphere's plasmon needs ε₁ near −3.5 and a small ε₂.", "From 3.17 eV to 3.56 eV, ε₁ is negative for one polarisation and positive for another. But to count as hyperbolic it has to be larger in size than ε₂ in both, and no such range is 0.05 eV wide. Within that stretch it comes nearest at 3.32 eV, where ε is −1.1 + 18i along b and 0.68 + 19i perpendicular to the bc plane."]}, "run_times": {"this_property": ["r²SCAN single point with independent-particle optics (7 atoms, 540 k-points, 270-point k-mesh for the optics, 119 bands, k·p interpolation between the k-points): 89 s on 4 vCPUs (AMD EPYC)."]}}